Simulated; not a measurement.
{"formula": "Ca8ZnIn2", "space_group": "C2/m", "property": "magnetic ground state among collinear orders", "method": {"name": "r²SCAN", "program": "dft", "known_error": "On metals with no moment on V to Ni or in an f shell in our tests, it told rightly whether a magnet has a net moment or is an antiferromagnet in 4 of 7, gave moments to 7 of 18 that have no magnetic order, and made weak magnets' moments several times too large. Its competing phases and elements may have used one too. Put on one zero, their energies agreed within 0.13 meV per atom in nine of ten, but about one magnetic run in fifty ended in another state."}, "notes": ["The moments are spins alone, and a site's is that within a sphere whose radius is about 0.4 of its atom's shortest bond.", "The polarisation is averaged over about 0.1 eV, and is negative since it favours the spin of the negative moments."], "caution": "Some of these results are doubtful; see the notes after them.", "values": {"magnetic_order": "ferrimagnetic", "kind_of_order_is_decided_in_this_method": true, "net_moment_μB_per_formula_unit": 0.0, "site_moments_μB": {"Zn": 0.14, "In": 0.03}, "spin_polarisation_at_fermi_level_percent": -51, "list_of_orders": [{"order": "weak moments", "energy_meV_per_magnetic_atom": 0}, {"order": "no moments", "energy_meV_per_magnetic_atom": 13.2}]}, "structure": {"cell": {"a": 18.936, "b": 5.448, "c": 7.463, "beta": 110.04}, "sites": [["Ca", "4i", 0.0977, 0, 0.4376], ["Ca", "4i", 0.1607, 0, 0.9525], ["Ca", "4i", 0.2969, 0, 0.7059], ["Ca", "4i", 0.4763, 0, 0.2133], ["Zn", "2a", 0, 0, 0], ["In", "4i", 0.3209, 0, 0.3018]], "relaxed_in": "r²SCAN", "starting_structure": "a calculated one from the Alexandria database"}, "ground_state": {"method": "r²SCAN", "program": "dft", "energy_above_hull_meV_per_atom": 10}, "notes_on_the_results": {"notes": ["By their coarse meshes of k-points, the list's energies can be several meV off.", "The sites' moments are cancelled by an opposed spin that is spread over the other atoms and between them. DFT often gives a metal weak moments that the real one lacks, so this one's may not be real.", "This is the lowest state found from seven collinear starts. The list's distances and energies, per Zn, are from rougher runs with fewer k-points, on the structure relaxed from parallel spins. With the full k-points, and relaxed only where that promised a gain, the best other state whose large spins aren't parallel lies 11.5 meV per Zn higher."]}}